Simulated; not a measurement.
{"formula": "C7H10AgN3O3", "space_group": "P-1", "property": "refractive index and optical absorption", "method": {"name": "r²SCAN+rVV10 by independent particles, moved to HSE06's gap, without excitons, local fields, phonons or spin–orbit coupling", "program": "dft", "known_error": "In our tests on 54 crystals with direct gaps over 1.2 eV, it missed the refractive index measured below the gap by 3% on average, while Abbe numbers were about a quarter too high, and absorption near the edge was often only half the measured."}, "notes": ["Local fields would lower the index and the absorption most for light polarised perpendicular to its chains.", "The onsets share the error of HSE06's gap. In our tests on 80 compounds of Cu or Ag, HSE06 missed the measured gap by 0.35 eV on average, and was usually too narrow.", "The remaining notes are on the crystal's structure and ground state.", "r²SCAN+rVV10 puts Cu's and Ag's filled d levels too high, so such a compound's gap is typically 0.6 to 1.1 eV too narrow, and can close."], "values": {"refractive_index_at_long_wavelengths": 1.78, "electronic_permittivity": 3.18, "refractive_index_at_589_nm": 1.82, "refractive_index_at_589_nm_by_polarisation": {"at 41° from c": 1.65, "at 41° from a": 1.88, "at 49° from a": 1.92}, "birefringence_at_long_wavelengths": 0.241, "birefringence_at_589_nm": 0.264, "abbe_number": 28, "onset_of_direct_absorption_at_1_per_μm_eV": 3.81, "onset_above_band_gap_eV": 0.09, "onset_of_direct_absorption_at_10_per_μm_eV": 5.39, "direct_absorption_at_589_nm_per_μm": 0, "efficiency_of_an_ideal_solar_cell_0.5_μm_thick_by_direct_absorption_percent": 0.2}, "structure": {"cell": {"a": 7.521, "b": 7.652, "c": 8.076, "alpha": 95.46, "beta": 110.54, "gamma": 98.13}, "sites": [["Ag", "2i", 0.1506, 0.3985, 0.079], ["C", "2i", 0.0652, 0.8472, 0.6652], ["C", "2i", 0.0744, 0.9365, 0.2108], ["C", "2i", 0.0968, 0.0956, 0.3219], ["C", "2i", 0.2457, 0.9527, 0.7607], ["C", "2i", 0.2582, 0.1105, 0.8664], ["C", "2i", 0.2461, 0.8705, 0.1943], ["C", "2i", 0.3312, 0.7564, 0.3368], ["O", "2i", 0.2146, 0.4355, 0.6536], ["O", "2i", 0.3375, 0.5951, 0.9192], ["O", "2i", 0.4834, 0.6268, 0.7312], ["N", "2i", 0.1015, 0.1635, 0.8827], ["N", "2i", 0.196, 0.5888, 0.3152], ["N", "2i", 0.3454, 0.552, 0.769], ["H", "2i", 0.0498, 0.7214, 0.5832], ["H", "2i", 0.0653, 0.613, 0.3138], ["H", "2i", 0.2065, 0.7929, 0.0614], ["H", "2i", 0.2402, 0.1738, 0.3958], ["H", "2i", 0.2494, 0.527, 0.4241], ["H", "2i", 0.3754, 0.9098, 0.7573], ["H", "2i", 0.3569, 0.9859, 0.209], ["H", "2i", 0.3703, 0.8337, 0.4702], ["H", "2i", 0.3959, 0.1977, 0.9436], ["H", "2i", 0.4633, 0.7215, 0.3264]], "relaxed_in": "r²SCAN+rVV10", "starting_structure": "a measured one from the Crystallography Open Database"}, "ground_state": {"method": "r²SCAN+rVV10", "program": "dft", "energy_above_hull_meV_per_atom": 353, "magnetic_order": "none"}, "notes_on_the_results": {"notes": ["Every transition is moved up by 1.14 eV, which makes the least direct gap 3.80 eV, as in HSE06. The band gap in HSE06 is 3.72 eV, and without phonons nothing is absorbed between the two.", "The transition across r²SCAN+rVV10's least direct gap, at Γ, is forbidden or nearly so: its Kane energy 2|p|²/m is under 0.01 eV. The first transition at that point whose mean Kane energy is 1 eV or more lies 2.17 eV higher.", "Some polarisation reaches 1 per μm at 3.80 eV, and each has done so by 4.13 eV. But they don't all reach it at once until 4.39 eV.", "Up to 11 eV, the mean ε₂, smoothed by 0.1 eV, has peaks of 0.53 at 4.3 eV, 0.45 at 4.8 eV and 4.0 at 6.1 eV.", "The remaining notes are on the crystal's structure and ground state.", "Its volume ends 6% smaller than in the measured structure from which it began. The calculation leaves out thermal and zero-point expansion."]}, "run_times": {"this_property": ["HSE06 single point with band energies (48 atoms, 3×3×3 k-mesh, bands at 8 k-points): 28 s on 32 vCPUs (AMD EPYC).", "r²SCAN+rVV10 single point with independent-particle optics (48 atoms, 48 k-points, 199 bands, k·p interpolation between the k-points): 31 s on 16 vCPUs (AMD EPYC).", "r²SCAN+rVV10 single point with independent-particle optics (48 atoms, 48 k-points, 1 k-point for the optics, 66 empty bands): 31 s on 16 vCPUs (AMD EPYC).", "Together these used 31 vCPU-minutes."]}}